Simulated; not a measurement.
{"material": "amorphous SiO₂/largely crystalline HfO₂ with an oxide layer of 75% In and 25% Ho", "family": "dipole layers between amorphous silica and largely crystalline hafnia", "design": {"dopant": "Ho", "codopant": "In", "share": 75}, "added_cations_1e14_per_cm2": {"Ho": 1.81, "In": 5.44}, "method": "Learned potentials made this structure. NEP89 quenched the two films, and PET-MAD relaxed them, and then, with every mass set to 25 u, melted the middle of the stack at 5000 K, held it at 3200 K for 4.5 ps, cooled it to 1400 K in 9 ps and then to 100 K, and relaxed it. r²SCAN in our DFT code at 500 eV (PAW, Γ point, dipole correction) then relaxed it for up to 12 steps, towards 0.12 eV/Å. Atoms tagged 0 stayed where the potentials put them, and those tagged 2 moved as one body. The undoped stacks' and crystalline oxides' values were calculated beforehand in our DFT code, with the same PAW files. A threshold shift is the vacuum step of a blank, which is the same stack with a layer of HfO₂, less this stack's. The learned potential is poor for open 4f shells, so it melted Y in place of Ho, and only the DFT relaxation tells the two apart. There Ho is trivalent, with its 4f electrons held in the core, so their levels are left out of the gap.", "check_against_measurements": "This method missed its check: for six elements, differences between mean shifts were 0.32 V off, where 0.25 was allowed and predicting no change gives 0.44. That supports a large change's direction, and not its size. The other quantities are unchecked. No measured shift was compared for Ho. No measured shift was compared for In.", "limits": "There is no silicon channel, gate metal or fixed charge, and the layer was put at the interface by hand. The potentials have no explicit long-range electrostatics. PET-MAD's energies favour large dipoles more than r²SCAN's do, so it probably exaggerates differences between layers. The slab's free faces can set its gap. The melt's height is fixed by an assumed volume for each oxide, which the added thickness mostly repeats.", "note": "This is one small glass. Its step scatters from glass to glass by 0.6 to 1.2 V, depending on the layer, so only the mean of many is a prediction. A state's shares are as our DFT code divides it among the atoms, and another division would give other shares.", "caution": "Some of these results are doubtful; see the notes after them.", "zero_of_the_shifts": "The blank only adds HfO₂ to HfO₂, which should shift nothing, yet its vacuum step lies 0.26 ± 0.05 V from that of the stack with no layer, for an unknown cause. So the zero of these shifts is unsure by about that much, and those from the blank were mostly more negative than the measured ones. This layer's mean shift is negative from the blank and positive from the stack with no layer, so the calculation doesn't show which way it moves a threshold.", "threshold_shift_of_all_cells_V": {"mean": -0.193, "standard_error": 0.067, "cells": 126, "mean_from_the_stack_with_no_layer": 0.059}, "r2SCAN": {"vacuum_step_hafnia_less_silica_eV": -2.062, "slab_gap_eV": 3.18, "highest_filled_state_shares": {"Si": 0.04, "O": 0.95, "Hf": 0.0, "In": 0.0, "Ho": 0.01}, "lowest_empty_state_shares": {"Si": 0.03, "O": 0.56, "Hf": 0.03, "In": 0.36, "Ho": 0.01}, "threshold_shift_V": -0.243, "largest_force_left_eV_per_angstrom": 0.118, "dopants": {"Ho": {"effective_coordination_number": 5.34, "oxygen_bond_angstrom": 2.253, "share_of_its_oxygens_on_Si": 0.55, "share_of_its_oxygens_on_Hf": 0.36}, "In": {"effective_coordination_number": 4.57, "oxygen_bond_angstrom": 2.118, "share_of_its_oxygens_on_Si": 0.5, "share_of_its_oxygens_on_Hf": 0.5}}, "Si_O_Si_bridges": 42, "oxygens_on_one_Si": 12, "O_O_bonds": 0}, "structure_from_the_learned_potentials": {"cell_angstrom": [10.5, 10.5, 29.0], "elements": "Si O Si Si Si O O Si O O Si O O O O O Si O Si O O O O Si O Si Si O O O O Si O O O Si Si Si O O O Si Si Si Si O Si O O O O O O Si O O Si O O O O O O O O O Si O O Si O O Hf Hf O O O O Hf O Hf O O O O O O O Hf O O O O Hf Hf O O O Hf Hf O O Hf Hf O O O Hf O O O O O O O Hf Hf O Hf O O O O O O O O Hf O Hf O Hf Hf O O Hf O Hf O Hf O Hf Hf O O O In O O In In O Ho O O Ho In In O O O O In O", "tags": "00010100000110000111010101100011010000111011011010101100001101001110101121222121112211121121222212212221221122112221221111221112121121122122111111111111111111111111", "positions_angstrom": [[4.517, 4.554, 6.221], [3.075, 4.313, 6.914], [4.161, 9.939, 6.238], [5.18, 5.957, 11.175], [8.043, 7.101, 6.303], [4.303, 0.589, 10.242], [4.951, 3.144, 5.564], [3.866, 0.668, 8.719], [1.1, 3.578, 8.581], [8.564, 9.489, 8.669], [5.426, 1.963, 6.581], [8.655, 0.215, 11.369], [7.742, 9.547, 13.576], [9.339, 2.092, 8.309], [1.422, 2.11, 6.473], [8.844, 5.83, 5.707], [1.598, 0.598, 7.054], [4.202, 4.69, 11.547], [4.014, 0.821, 11.791], [7.864, 8.263, 10.928], [9.036, 8.365, 6.365], [2.831, 3.486, 13.391], [6.899, 2.22, 7.147], [10.41, 6.27, 13.575], [2.257, 0.732, 8.532], [4.359, 3.62, 12.75], [8.799, 9.384, 10.299], [7.51, 6.721, 7.801], [4.508, 1.939, 7.935], [8.569, 0.456, 6.412], [2.216, 8.969, 11.597], [0.634, 8.774, 11.882], [5.689, 4.797, 7.327], [4.434, 7.395, 11.552], [2.621, 10.382, 6.018], [6.006, 6.187, 8.1], [9.541, 4.578, 6.422], [8.461, 1.982, 6.928], [6.474, 5.762, 12.056], [5.56, 6.016, 9.621], [10.39, 9.002, 10.475], [9.264, 9.726, 7.202], [1.85, 2.16, 13.244], [3.57, 8.506, 12.346], [1.624, 3.633, 7.028], [5.645, 1.227, 15.065], [8.931, 0.004, 12.986], [5.227, 0.574, 5.766], [5.43, 3.985, 13.905], [0.638, 4.596, 6.163], [0.353, 2.598, 12.828], [5.017, 7.252, 7.379], [9.878, 4.997, 12.761], [4.14, 7.756, 15.057], [9.304, 4.631, 8.056], [4.519, 5.859, 5.23], [5.155, 7.275, 5.752], [0.322, 10.137, 7.247], [0.914, 6.033, 14.78], [4.084, 9.07, 16.056], [6.736, 7.377, 5.369], [0.475, 7.27, 12.442], [4.384, 8.617, 5.331], [4.37, 9.854, 7.877], [10.417, 9.759, 13.019], [9.799, 3.528, 10.542], [9.62, 3.509, 12.165], [8.979, 3.137, 5.906], [3.123, 7.979, 13.807], [10.008, 3.449, 8.941], [2.464, 1.208, 12.089], [8.163, 3.037, 12.61], [3.737, 2.873, 22.25], [1.956, 6.47, 19.599], [8.98, 1.462, 21.765], [3.739, 1.5, 23.725], [1.989, 3.99, 21.948], [3.771, 10.499, 19.912], [0.238, 2.876, 22.246], [8.959, 10.032, 18.388], [5.44, 1.207, 19.653], [3.624, 3.537, 16.267], [5.485, 1.462, 21.764], [3.734, 6.76, 23.695], [2.079, 2.483, 18.189], [0.246, 7.857, 20.051], [0.276, 5.29, 19.815], [1.992, 9.247, 21.936], [5.518, 6.384, 19.627], [5.111, 2.35, 17.997], [7.237, 4.321, 23.769], [3.707, 5.34, 19.817], [3.734, 4.318, 23.77], [0.24, 8.13, 22.216], [5.485, 5.468, 23.334], [8.986, 3.988, 21.954], [5.655, 7.825, 14.385], [3.743, 9.556, 23.754], [8.99, 0.206, 23.342], [0.39, 9.168, 18.32], [5.485, 3.988, 21.958], [0.239, 4.321, 23.763], [7.24, 8.127, 22.221], [3.673, 3.819, 18.476], [0.236, 6.76, 23.688], [5.483, 6.715, 21.742], [3.752, 2.603, 20.153], [9.083, 6.433, 19.53], [5.494, 9.245, 21.939], [1.989, 6.72, 21.738], [8.947, 1.118, 14.239], [7.415, 8.97, 16.429], [7.234, 1.502, 23.726], [0.241, 9.558, 23.754], [0.239, 1.502, 23.715], [8.979, 1.103, 19.671], [3.741, 8.128, 22.218], [7.234, 6.761, 23.697], [7.367, 3.804, 18.258], [3.723, 7.834, 20.086], [7.28, 5.329, 19.712], [8.982, 2.351, 18.083], [8.981, 6.717, 21.739], [7.244, 9.557, 23.76], [7.161, 2.622, 19.973], [5.476, 4.928, 18.008], [0.38, 0.071, 19.791], [1.989, 5.468, 23.327], [5.418, 10.33, 17.992], [7.234, 2.874, 22.251], [0.21, 2.57, 20.075], [7.101, 9.162, 18.448], [8.987, 5.468, 23.329], [2.033, 7.849, 18.11], [7.358, 7.83, 19.996], [5.492, 0.206, 23.343], [1.993, 1.464, 21.763], [0.197, 3.712, 18.36], [8.989, 9.245, 21.937], [1.992, 0.206, 23.34], [4.43, 9.921, 12.543], [2.079, 1.153, 19.679], [3.776, 9.011, 18.386], [9.482, 7.576, 17.83], [0.345, 3.251, 16.27], [1.927, 5.018, 17.917], [7.138, 2.625, 14.324], [1.945, 1.421, 14.706], [7.086, 3.751, 16.128], [6.186, 9.779, 15.027], [5.304, 4.798, 15.843], [2.268, 10.421, 17.886], [7.351, 7.464, 12.805], [0.081, 9.779, 16.278], [5.477, 7.752, 18.187], [3.818, 1.257, 16.38], [9.234, 8.259, 15.846], [1.937, 4.647, 15.764], [3.871, 6.284, 15.69], [7.126, 0.103, 19.922], [9.069, 7.008, 14.227], [9.041, 4.909, 18.046], [0.039, 1.28, 15.646], [4.852, 2.124, 12.281]]}, "structure_after_r2SCAN": {"cell_angstrom": [10.5, 10.5, 29.0], "elements": "Si O Si Si Si O O Si O O Si O O O O O Si O Si O O O O Si O Si Si O O O O Si O O O Si Si Si O O O Si Si Si Si O Si O O O O O O Si O O Si O O O O O O O O O Si O O Si O O Hf Hf O O O O Hf O Hf O O O O O O O Hf O O O O Hf Hf O O O Hf Hf O O Hf Hf O O O Hf O O O O O O O Hf Hf O Hf O O O O O O O O Hf O Hf O Hf Hf O O Hf O Hf O Hf O Hf Hf O O O In O O In In O Ho O O Ho In In O O O O In O", "tags": "00010100000110000111010101100011010000111011011010101100001101001110101121222121112211121121222212212221221122112221221111221112121121122122111111111111111111111111", "positions_angstrom": [[4.517, 4.554, 6.221], [3.075, 4.313, 6.914], [4.161, 9.939, 6.238], [5.266, 5.928, 11.169], [8.043, 7.101, 6.303], [4.366, 0.535, 10.21], [4.951, 3.144, 5.564], [3.866, 0.668, 8.719], [1.1, 3.578, 8.581], [8.564, 9.489, 8.669], [5.426, 1.963, 6.581], [8.81, 0.17, 11.322], [7.815, 9.491, 13.451], [9.339, 2.092, 8.309], [1.422, 2.11, 6.473], [8.844, 5.83, 5.707], [1.598, 0.598, 7.054], [4.282, 4.664, 11.541], [4.11, 0.766, 11.756], [8.046, 8.183, 10.906], [9.036, 8.365, 6.365], [2.959, 3.416, 13.372], [6.899, 2.22, 7.147], [10.604, 6.179, 13.446], [2.257, 0.732, 8.532], [4.483, 3.56, 12.693], [8.915, 9.343, 10.261], [7.51, 6.721, 7.801], [4.508, 1.939, 7.935], [8.569, 0.456, 6.412], [2.322, 8.92, 11.55], [0.742, 8.663, 11.766], [5.689, 4.797, 7.327], [4.528, 7.365, 11.501], [2.621, 10.382, 6.018], [6.006, 6.187, 8.1], [9.541, 4.578, 6.422], [8.461, 1.982, 6.928], [6.568, 5.73, 12.03], [5.604, 5.974, 9.615], [10.516, 8.97, 10.366], [9.264, 9.726, 7.202], [1.961, 2.087, 13.223], [3.679, 8.473, 12.293], [1.624, 3.633, 7.028], [5.766, 1.074, 14.942], [9.061, -0.1, 12.93], [5.227, 0.574, 5.766], [5.611, 3.88, 13.797], [0.638, 4.596, 6.163], [0.469, 2.509, 12.798], [5.017, 7.252, 7.379], [9.994, 4.881, 12.748], [4.365, 7.625, 14.928], [9.304, 4.631, 8.056], [4.519, 5.859, 5.23], [5.155, 7.275, 5.752], [0.322, 10.137, 7.247], [1.163, 6.003, 14.615], [4.38, 8.909, 15.957], [6.736, 7.377, 5.369], [0.613, 7.124, 12.237], [4.384, 8.617, 5.331], [4.37, 9.854, 7.877], [10.5, 9.563, 12.958], [9.858, 3.49, 10.534], [9.728, 3.405, 12.145], [8.979, 3.137, 5.906], [3.282, 7.924, 13.761], [10.008, 3.449, 8.941], [2.567, 1.157, 12.055], [8.278, 2.899, 12.55], [4.169, 2.711, 22.022], [2.381, 6.329, 19.386], [9.412, 1.3, 21.536], [4.171, 1.339, 23.496], [2.422, 3.829, 21.719], [4.188, 10.352, 19.702], [0.67, 2.714, 22.017], [9.374, 9.866, 18.217], [5.851, 1.046, 19.41], [3.959, 3.46, 16.091], [5.918, 1.3, 21.536], [4.167, 6.599, 23.467], [2.489, 2.312, 17.927], [0.669, 7.706, 19.834], [0.69, 5.149, 19.613], [2.424, 9.086, 21.708], [5.935, 6.226, 19.414], [5.434, 2.164, 17.768], [7.67, 4.16, 23.54], [4.13, 5.188, 19.624], [4.166, 4.157, 23.542], [0.672, 7.969, 21.988], [5.918, 5.307, 23.105], [9.418, 3.826, 21.725], [5.872, 7.68, 14.279], [4.175, 9.395, 23.526], [9.422, 0.044, 23.113], [0.814, 9.029, 18.116], [5.917, 3.827, 21.73], [0.672, 4.159, 23.534], [7.672, 7.966, 21.992], [4.083, 3.676, 18.272], [0.669, 6.599, 23.46], [5.915, 6.554, 21.514], [4.151, 2.454, 19.934], [9.5, 6.283, 19.312], [5.927, 9.084, 21.71], [2.422, 6.559, 21.509], [9.115, 0.985, 14.206], [7.806, 8.86, 16.253], [7.667, 1.341, 23.497], [0.674, 9.397, 23.526], [0.671, 1.34, 23.487], [9.394, 0.954, 19.439], [4.174, 7.966, 21.989], [7.667, 6.599, 23.468], [7.794, 3.664, 18.005], [4.154, 7.678, 19.864], [7.694, 5.166, 19.476], [9.469, 2.123, 17.728], [9.414, 6.555, 21.51], [7.676, 9.396, 23.531], [7.636, 2.451, 19.68], [5.885, 4.769, 17.813], [0.798, -0.076, 19.586], [2.421, 5.307, 23.098], [5.872, 10.144, 17.813], [7.667, 2.713, 22.023], [0.617, 2.422, 19.834], [7.526, 8.999, 18.27], [9.419, 5.307, 23.1], [2.452, 7.707, 17.902], [7.782, 7.656, 19.795], [5.924, 0.045, 23.114], [2.425, 1.303, 21.534], [0.645, 3.613, 18.148], [9.422, 9.084, 21.708], [2.425, 0.045, 23.112], [4.531, 9.879, 12.505], [2.494, 1.004, 19.462], [4.204, 8.87, 18.178], [9.898, 7.428, 17.618], [0.73, 3.281, 16.076], [2.345, 4.893, 17.749], [7.244, 2.408, 14.205], [2.079, 1.33, 14.666], [7.413, 3.621, 15.935], [6.385, 9.641, 15.031], [5.64, 4.734, 15.682], [2.671, 10.28, 17.699], [7.563, 7.371, 12.751], [0.441, 9.742, 16.134], [5.899, 7.577, 17.966], [3.891, 1.224, 16.187], [9.641, 8.209, 15.66], [2.312, 4.646, 15.535], [4.093, 6.137, 15.522], [7.549, -0.049, 19.73], [9.289, 6.938, 14.113], [9.461, 4.748, 17.839], [0.133, 1.302, 15.678], [4.958, 2.072, 12.206]]}, "notes_on_the_results": {"known_limit": "Where our DFT code holds a lanthanide's 4f shell in the core, it uses pslibrary's PAW files with an added f projector. That projector was set by agreement with VASP, so a repeat in VASP isn't wholly independent. "}, "run_times": ["melt and quench of 2 cells with the learned potential PET-MAD, 64 runs (164 atoms): 1,989 to 6,169 s each on 4 vCPUs (AMD EPYC, Intel Xeon).", "r²SCAN relaxation in our DFT code, 128 runs (164 atoms): 141 to 1,187 s each on 16 vCPUs (AMD EPYC, Intel Xeon).", "HSE06 single point in our DFT code, 4 runs (164 atoms): 423 to 1,317 s each on 16 vCPUs (AMD EPYC, Intel Xeon)."]}